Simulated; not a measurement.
{"formula": "Zr4MnNi", "space_group": "I422", "property": "altermagnetism and spin splitting", "method": {"name": "r²SCAN", "program": "dft", "known_error": "Its classing of a given order agreed with a second analysis for all 137 antiferromagnets in our tests, so it is as sure as the calculated order and structure."}, "notes": ["The remaining notes are on the crystal's structure and ground state.", "r²SCAN can give a metal moments that are too large, or that the real one lacks, and can choose the wrong order."], "caution": "The crystal's structure or ground state is in some doubt; see the notes after the results.", "values": {"is_altermagnet": false, "largest_spin_moment_within_a_sphere_μB": 3.07}, "structure": {"cell": {"a": 6.61, "c": 5.274}, "sites": [["Zr", "8j", 0.3371, 0.8371, 0.25], ["Mn", "2a", 0, 0, 0], ["Ni", "2b", 0, 0, 0.5]], "relaxed_in": "r²SCAN", "starting_structure": "a calculated one from the Alexandria database"}, "ground_state": {"method": "r²SCAN", "program": "dft", "energy_above_hull_meV_per_atom": 52, "magnetic_order": "antiferromagnetic"}, "notes_on_the_results": {"notes": ["In the calculated order, spins are parallel out to 5.27 Å, and opposed in half of the Mn–Mn pairs at 5.37 Å and in all at 6.61 Å. The real crystal's pattern can be another.", "It isn't an altermagnet, since a translation takes one spin's atoms to the other's, which makes the two spins' bands the same at every k-point. None of the orders that were searched is one.", "The remaining notes are on the crystal's structure and ground state.", "In its magnetic order, a distortion strains the crystal by up to 1.8% and shifts atoms by up to 0.03 Å, which is averaged out in the structure that is given."]}}